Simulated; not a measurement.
{"formula": "Sr3Cu2O7", "space_group": "I4/mmm", "property": "optical response and colour of a metal", "method": {"name": "r²SCAN", "program": "dft", "known_error": "In our tests on 21 metals, its reflectance near 633 nm missed the measured one by 4 percentage points in the median, but by 19 to 28 in copper, TiN and AuAl₂, and in an earlier test by 38 in VN."}, "notes": ["The spectrum is that of independent particles, without local fields or spin–orbit coupling. The free electrons' damping isn't calculated, but taken as 0.1 eV. The transitions between bands are smeared by 0.1 eV, and their lifetimes, which would smooth peaks and dips, are left out.", "A reflectance is a flat surface's at normal incidence, and the colour is that of its mirror reflection in daylight. They and ε are means over polarisations. The film is free-standing and has that mean ε, and the sunlight is AM1.5G. The sphere is far smaller than the wavelength, and a value for a range is a mean over photon energy. The dip is the lowest clear local minimum from 390 to 750 nm, and its place is only rough.", "These are the figures of the magnetic order that is given, and can change much with that order. The plasma energy and colour can be far off if the moments are false.", "The lowest plasmon is taken as the first energy at which ε₁ rises through zero with an ε₂ under 2, or under 5 if that zero is sharp. The strongest peak of energy loss can lie far higher.", "The remaining notes are on the crystal's structure and ground state.", "Without a U, r²SCAN can turn an insulating oxide or halide with moments into a metal.", "r²SCAN can give a metal moments that are too large, or that the real one lacks, and can choose the wrong order."], "caution": "The crystal's structure or ground state is in some doubt; see the notes after the results.", "values": {"unscreened_plasma_energy_of_free_electrons_eV": 3.54, "least_unscreened_plasma_energy_over_polarisations_eV": 0.93, "polarisation_of_plasmon_and_onset": "across c", "lowest_plasmon_eV": 3.78, "interband_onset_eV": null, "width_of_clear_window_above_plasmon_eV": 3.12, "reflectance_percent": {"450 nm": 41, "550 nm": 50, "633 nm": 53, "650 nm": 53}, "permittivity_at_633_nm": {"ε1": -3.8, "ε2": 7.7}, "dip_in_reflectance": {"wavelength_nm": 480, "reflectance_percent": 37}, "interband_ε2": {"0.5 eV": 14, "0.75 eV": 15, "1 eV": 14, "1.25 eV": 12, "1.5 eV": 8.2, "2 eV": 7.1, "3 eV": 4.9, "5 eV": 0.36}, "plasmonic_quality_−ε1/ε2_at_633_nm": 0.49, "colour_CIELAB": {"L*": 75, "a*": 4, "b*": 8, "C*": 9}, "sunlight_absorbed_by_an_opaque_piece_percent": 46, "daylight_through_a_10_nm_film_percent": 59, "width_of_hyperbolic_range_eV": 0.46, "absorption_of_a_small_sphere_in_water_um2_per_um3": {"400 to 700 nm": 51, "700 to 1350 nm": 11}, "mean_interband_ε2_from_800_to_2500_nm": 13}, "structure": {"cell": {"a": 3.853, "c": 19.786}, "sites": [["Sr", "2a", 0, 0, 0], ["Sr", "4e", 0, 0, 0.1809], ["Cu", "4e", 0, 0, 0.4027], ["O", "2b", 0, 0, 0.5], ["O", "4e", 0, 0, 0.3071], ["O", "8g", 0, 0.5, 0.0949]], "relaxed_in": "r²SCAN", "starting_structure": "a calculated one from the Alexandria database"}, "ground_state": {"method": "r²SCAN", "program": "dft", "energy_above_hull_meV_per_atom": 75, "magnetic_order": "ferromagnetic", "kind_of_order_is_decided_in_this_method": false}, "notes_on_the_results": {"notes": ["The free electrons' plasma energy is 3.54 eV (4.3 across c and 0.9 along c). The plasmon is given for light polarised across c, where the crystal conducts best. With the transitions between bands, the lowest plasmon lies at 3.78 eV, where that polarisation's ε₁ rises through zero and ε₂, with the free electrons' part, is 0.49. By axis, the lowest plasmons are: 3.78 eV across c and 2.34 eV (a zero at 0.14 eV is too damped) along c.", "Up to 8 eV, the mean ε₂ of the transitions between bands has local peaks of 7.8 at 3.1 eV and 2.5 at 4.1 eV. For light polarised across c, the ε₂ of the transitions between bands is already over 1 at 0.3 eV, the lowest energy that is looked at, so no onset is given. But it falls under 1 higher up. Counting only energies below 5 eV, it stays there longest from 3.31 eV, and that stretch ends at 6.90 eV. It stays under 1 from the plasmon up to 6.90 eV, which is a clear window of 3.12 eV.", "At 633 nm, depending on the polarisation, it reflects 56% across c and 47% along c, a contrast of 9 points.", "Between 0.5 and 5 eV, a small sphere of it in water absorbs with its most prominent peak at 4.36 eV, where its cross-section for each volume is 165 μm² per μm³ and ε is −3.2 + 0.82i for the polarisation that absorbs most. The sphere's plasmon needs ε₁ near −3.5 and a small ε₂.", "From 4.23 eV to 4.69 eV the crystal is hyperbolic: ε₁ is negative for one polarisation and positive for another, and in both larger in size than ε₂. The loss matters least at 4.60 eV, where ε is 1.2 + 0.60i across c and −0.77 + 0.33i along c. Its lower end is set by the negative ε₁, and just beyond it ε is −4.3 + 4.8i along c. Its upper end is set by the negative ε₁, and just beyond it ε is −0.30 + 0.33i along c. The next widest such range is from 0.30 to 0.57 eV.", "The remaining notes are on the crystal's structure and ground state.", "The magnetic order is undecided, since the lowest states are too close to rank with confidence."]}, "run_times": {"this_property": ["r²SCAN single point with independent-particle optics (12 atoms, 675 k-points, 63 empty bands, spin-polarised): 7.3 min on 16 vCPUs (AMD EPYC)."]}}